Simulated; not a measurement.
{"material": "amorphous Al₀.₈Y₀.₂O₁.₂₉N₀.₁₄ on 4H-SiC", "family": "amorphous insulators on GaN and silicon carbide", "design": {"channel": "4H-SiC", "host": "Al", "guest": "Y", "share": 0.2, "nitrogen": 0.1}, "what": "one periodic stack of amorphous Al₀.₈Y₀.₂O₁.₂₉N₀.₁₄ and 4H-SiC(0001), with two interfaces", "formula": "Al36Y9C120H24N7O69Si120", "method": "Quenched from the melt with the learned potential PET-MAD, and partly relaxed in r²SCAN with the channel's inner planes held. The barriers use this stack's line-up, HSE06 edges for the channel, and dielectric-dependent PBE0 edges for the vibrating glass. The channel is two mirrored halves, whose backs are capped with hydrogen and face each other across a gap.", "check_against_measurements": {"summary": "Barriers for holes were compared with 18 photoemission values from three groups, mostly of simple oxides on GaN. A change of insulator within one group's values was 0.63 eV off, against 1.03 eV for predicting no change, but among the metal oxides alone it was hardly better than predicting no change. Barriers for electrons failed the same check (1.6 eV off, no better than no change), and oxynitrides, the interface's own dipole and the other properties are unchecked.", "properties": {"barrier for holes": {"bar": "missed, with an error in a change of 0.63 eV, where 0.5 was allowed and predicting no change gives 1.03", "least_change_taken_as_resolved": "0.65 eV"}}, "failed": {"barrier for electrons": "an error in a change of 1.63 eV, against a bar of 0.50 and 1.60 for predicting no change"}}, "known_limit": "Against 12 measured cases on GaN and SiC, ten of this method's conduction edges were within about 0.8 eV, as often high as low. MgO's was about 3 eV too low, and that of an oxide of Al and Ti 1.5 eV too high. So a change in the barrier for electrons between insulators was no better than predicting none.", "caveats": ["By our own rule, a cell is partly crystallised if its cations' strongest Bragg peak is over half a perfect crystal's. Glassy ones have 0.15 to 0.4 of it, and some lie between.", "The hybrid's gaps of these glasses can miss those of real films by about 2 eV either way. Silica's is 9.9 eV against a measured 8.9 (Afanas'ev and Stesmans, 2000), and MgO's barriers on GaN are 2.3 eV for holes and 0.1 for electrons, against a measured 1.2 and 2.8 (Supardan and colleagues, 2019)."], "against_photoemission": "This very pair wasn't compared. In the check's Al₂O₃ on 4H-SiC, the insulator's conduction edge over the channel's valence edge is 0.82 eV below one group's measured value, and the barrier for holes is 0.71 eV above one group's measured value. Nitrogen moves the valence edge, and this design may miss by another amount.", "quench_ps": 13.8, "partly_crystallised": false, "strongest_bragg_peak_of_the_cations": 0.283, "barriers_ev": {"electrons": 0.835, "holes": 2.121}, "r2scan_gap_at_one_k_point_ev": 1.811, "largest_force_left_ev_angstrom": 0.054, "structure_from_learned_potential": {"lattice_angstrom": [[9.228, 5.328, 0.0], [-9.228, 5.328, 0.0], [0.0, 0.0, 45.037]], "sites_fractional": [["Si", 0.9999, 0.5101, 0.6101], ["Si", 0.1652, 0.8379, 0.6101], ["Si", 0.9986, 0.0038, 0.609], ["Si", 0.1676, 0.3355, 0.6015], ["Si", 0.3265, 0.6677, 0.6111], ["Si", 0.3374, 0.1736, 0.6096], ["Si", 0.5043, 0.5061, 0.608], ["Si", 0.6696, 0.8392, 0.6101], ["Si", 0.4952, 0.0025, 0.609], ["Si", 0.6673, 0.3394, 0.6062], ["Si", 0.8322, 0.6726, 0.6084], ["Si", 0.8294, 0.1635, 0.6083], ["C", 0.166, 0.6706, 0.5947], ["C", 0.3322, 0.0041, 0.5948], ["C", 0.168, 0.169, 0.5946], ["C", 0.3343, 0.5042, 0.5953], ["C", 0.498, 0.8349, 0.5969], ["C", 0.5005, 0.3387, 0.5936], ["C", 0.6662, 0.6728, 0.5945], ["C", 0.8327, 0.0028, 0.5939], ["C", 0.6658, 0.1686, 0.5946], ["C", 0.8335, 0.5046, 0.594], ["C", 0.9997, 0.8383, 0.5945], ["C", 0.9986, 0.3364, 0.597], ["Si", 0.1667, 0.6681, 0.5532], ["Si", 0.3329, 0.0002, 0.553], ["Si", 0.167, 0.1661, 0.5521], ["Si", 0.3341, 0.5014, 0.5522], ["Si", 0.4992, 0.8336, 0.5537], ["Si", 0.5002, 0.3341, 0.5522], ["Si", 0.6671, 0.6681, 0.5527], ["Si", 0.8325, 0.9996, 0.5525], ["Si", 0.666, 0.1661, 0.5525], ["Si", 0.8338, 0.5016, 0.5525], ["Si", 0.9999, 0.834, 0.553], ["Si", 0.9991, 0.3339, 0.5525], ["C", 0.1667, 0.5, 0.5387], ["C", 0.3333, 0.8333, 0.5387], ["C", 0.1667, 1.0, 0.5387], ["C", 0.3333, 0.3333, 0.5387], ["C", 0.5, 0.6667, 0.5387], ["C", 0.5, 0.1667, 0.5387], ["C", 0.6667, 0.5, 0.5387], ["C", 0.8333, 0.8333, 0.5387], ["C", 0.6667, 1.0, 0.5387], ["C", 0.8333, 0.3333, 0.5387], ["C", 0.0, 0.6667, 0.5387], ["C", 0.0, 0.1667, 0.5387], ["Si", 0.1667, 0.5, 0.4967], ["Si", 0.3333, 0.8333, 0.4967], ["Si", 0.1667, 1.0, 0.4967], ["Si", 0.3333, 0.3333, 0.4967], ["Si", 0.5, 0.6667, 0.4967], ["Si", 0.5, 0.1667, 0.4967], ["Si", 0.6667, 0.5, 0.4967], ["Si", 0.8333, 0.8333, 0.4967], ["Si", 0.6667, 1.0, 0.4967], ["Si", 0.8333, 0.3333, 0.4967], ["Si", 0.0, 0.6667, 0.4967], ["Si", 0.0, 0.1667, 0.4967], ["C", 0.1667, 0.6667, 0.4827], ["C", 0.3333, 0.0, 0.4827], ["C", 0.1667, 0.1667, 0.4827], ["C", 0.3333, 0.5, 0.4827], ["C", 0.5, 0.8333, 0.4827], ["C", 0.5, 0.3333, 0.4827], ["C", 0.6667, 0.6667, 0.4827], ["C", 0.8333, 0.0, 0.4827], ["C", 0.6667, 0.1667, 0.4827], ["C", 0.8333, 0.5, 0.4827], ["C", 0.0, 0.8333, 0.4827], ["C", 0.0, 0.3333, 0.4827], ["Si", 0.1667, 0.6667, 0.4408], ["Si", 0.3333, 0.0, 0.4408], ["Si", 0.1667, 0.1667, 0.4408], ["Si", 0.3333, 0.5, 0.4408], ["Si", 0.5, 0.8333, 0.4408], ["Si", 0.5, 0.3333, 0.4408], ["Si", 0.6667, 0.6667, 0.4408], ["Si", 0.8333, 0.0, 0.4408], ["Si", 0.6667, 0.1667, 0.4408], ["Si", 0.8333, 0.5, 0.4408], ["Si", 0.0, 0.8333, 0.4408], ["Si", 0.0, 0.3333, 0.4408], ["C", 1.0, 0.5, 0.4269], ["C", 0.1667, 0.8333, 0.4269], ["C", 0.0, 0.0, 0.4269], ["C", 0.1667, 0.3333, 0.4269], ["C", 0.3333, 0.6667, 0.4269], ["C", 0.3333, 0.1667, 0.4269], ["C", 0.5, 0.5, 0.4269], ["C", 0.6667, 0.8333, 0.4269], ["C", 0.5, 1.0, 0.4269], ["C", 0.6667, 0.3333, 0.4269], ["C", 0.8333, 0.6667, 0.4269], ["C", 0.8333, 0.1667, 0.4269], ["Si", 1.0, 0.5, 0.3849], ["Si", 0.1667, 0.8333, 0.3849], ["Si", 0.0, 0.0, 0.3849], ["Si", 0.1667, 0.3333, 0.3849], ["Si", 0.3333, 0.6667, 0.3849], ["Si", 0.3333, 0.1667, 0.3849], ["Si", 0.5, 0.5, 0.3849], ["Si", 0.6667, 0.8333, 0.3849], ["Si", 0.5, 1.0, 0.3849], ["Si", 0.6667, 0.3333, 0.3849], ["Si", 0.8333, 0.6667, 0.3849], ["Si", 0.8333, 0.1667, 0.3849], ["C", 0.1667, 0.6667, 0.3709], ["C", 0.3333, 0.0, 0.3709], ["C", 0.1667, 0.1667, 0.3709], ["C", 0.3333, 0.5, 0.3709], ["C", 0.5, 0.8333, 0.3709], ["C", 0.5, 0.3333, 0.3709], ["C", 0.6667, 0.6667, 0.3709], ["C", 0.8333, 0.0, 0.3709], ["C", 0.6667, 0.1667, 0.3709], ["C", 0.8333, 0.5, 0.3709], ["C", 0.0, 0.8333, 0.3709], ["C", 0.0, 0.3333, 0.3709], ["H", 0.1667, 0.6667, 0.3471], ["H", 0.3333, 0.0, 0.3471], ["H", 0.1667, 0.1667, 0.3471], ["H", 0.3333, 0.5, 0.3471], ["H", 0.5, 0.8333, 0.3471], ["H", 0.5, 0.3333, 0.3471], ["H", 0.6667, 0.6667, 0.3471], ["H", 0.8333, 0.0, 0.3471], ["H", 0.6667, 0.1667, 0.3471], ["H", 0.8333, 0.5, 0.3471], ["H", 0.0, 0.8333, 0.3471], ["H", 0.0, 0.3333, 0.3471], ["Si", 0.0012, 0.5076, 0.9993], ["Si", 0.1712, 0.8378, 0.9995], ["Si", 0.0032, 0.0005, 0.9989], ["Si", 0.1659, 0.3363, 0.9982], ["Si", 0.3318, 0.6691, 0.9968], ["Si", 0.3408, 0.1716, 0.0011], ["Si", 0.5007, 0.505, 0.9984], ["Si", 0.6738, 0.8367, 0.9996], ["Si", 0.5048, 0.0029, 0.0007], ["Si", 0.6721, 0.3415, 0.0017], ["Si", 0.839, 0.6717, 0.0032], ["Si", 0.8336, 0.1678, 0.9986], ["C", 0.169, 0.6701, 0.0133], ["C", 0.3379, 0.0031, 0.0141], ["C", 0.1698, 0.1697, 0.0123], ["C", 0.3329, 0.5031, 0.0123], ["C", 0.5029, 0.8339, 0.0121], ["C", 0.5035, 0.3402, 0.0143], ["C", 0.6683, 0.6692, 0.0138], ["C", 0.8374, 0.004, 0.0134], ["C", 0.6698, 0.1705, 0.0141], ["C", 0.8371, 0.5045, 0.0151], ["C", 0.0057, 0.8385, 0.0149], ["C", 0.9998, 0.337, 0.0123], ["Si", 0.1671, 0.6669, 0.0554], ["Si", 0.334, 0.0003, 0.056], ["Si", 0.1669, 0.1672, 0.0553], ["Si", 0.3329, 0.5006, 0.0549], ["Si", 0.5002, 0.8329, 0.0552], ["Si", 0.5004, 0.3348, 0.0561], ["Si", 0.6663, 0.6669, 0.0559], ["Si", 0.8341, 0.0008, 0.0556], ["Si", 0.6673, 0.1671, 0.056], ["Si", 0.8342, 0.5005, 0.0566], ["Si", 0.0014, 0.8347, 0.0563], ["Si", 1.0, 0.334, 0.0551], ["C", 0.1667, 0.5, 0.0698], ["C", 0.3333, 0.8333, 0.0698], ["C", 0.1667, 1.0, 0.0698], ["C", 0.3333, 0.3333, 0.0698], ["C", 0.5, 0.6667, 0.0698], ["C", 0.5, 0.1667, 0.0698], ["C", 0.6667, 0.5, 0.0698], ["C", 0.8333, 0.8333, 0.0698], ["C", 0.6667, 1.0, 0.0698], ["C", 0.8333, 0.3333, 0.0698], ["C", 0.0, 0.6667, 0.0698], ["C", 0.0, 0.1667, 0.0698], ["Si", 0.1667, 0.5, 0.1118], ["Si", 0.3333, 0.8333, 0.1118], ["Si", 0.1667, 1.0, 0.1118], ["Si", 0.3333, 0.3333, 0.1118], ["Si", 0.5, 0.6667, 0.1118], ["Si", 0.5, 0.1667, 0.1118], ["Si", 0.6667, 0.5, 0.1118], ["Si", 0.8333, 0.8333, 0.1118], ["Si", 0.6667, 1.0, 0.1118], ["Si", 0.8333, 0.3333, 0.1118], ["Si", 0.0, 0.6667, 0.1118], ["Si", 0.0, 0.1667, 0.1118], ["C", 0.1667, 0.6667, 0.1258], ["C", 0.3333, 0.0, 0.1258], ["C", 0.1667, 0.1667, 0.1258], ["C", 0.3333, 0.5, 0.1258], ["C", 0.5, 0.8333, 0.1258], ["C", 0.5, 0.3333, 0.1258], ["C", 0.6667, 0.6667, 0.1258], ["C", 0.8333, 0.0, 0.1258], ["C", 0.6667, 0.1667, 0.1258], ["C", 0.8333, 0.5, 0.1258], ["C", 0.0, 0.8333, 0.1258], ["C", 0.0, 0.3333, 0.1258], ["Si", 0.1667, 0.6667, 0.1677], ["Si", 0.3333, 0.0, 0.1677], ["Si", 0.1667, 0.1667, 0.1677], ["Si", 0.3333, 0.5, 0.1677], ["Si", 0.5, 0.8333, 0.1677], ["Si", 0.5, 0.3333, 0.1677], ["Si", 0.6667, 0.6667, 0.1677], ["Si", 0.8333, 0.0, 0.1677], ["Si", 0.6667, 0.1667, 0.1677], ["Si", 0.8333, 0.5, 0.1677], ["Si", 0.0, 0.8333, 0.1677], ["Si", 0.0, 0.3333, 0.1677], ["C", 1.0, 0.5, 0.1816], ["C", 0.1667, 0.8333, 0.1816], ["C", 0.0, 0.0, 0.1816], ["C", 0.1667, 0.3333, 0.1816], ["C", 0.3333, 0.6667, 0.1816], ["C", 0.3333, 0.1667, 0.1816], ["C", 0.5, 0.5, 0.1816], ["C", 0.6667, 0.8333, 0.1816], ["C", 0.5, 1.0, 0.1816], ["C", 0.6667, 0.3333, 0.1816], ["C", 0.8333, 0.6667, 0.1816], ["C", 0.8333, 0.1667, 0.1816], ["Si", 1.0, 0.5, 0.2236], ["Si", 0.1667, 0.8333, 0.2236], ["Si", 0.0, 0.0, 0.2236], ["Si", 0.1667, 0.3333, 0.2236], ["Si", 0.3333, 0.6667, 0.2236], ["Si", 0.3333, 0.1667, 0.2236], ["Si", 0.5, 0.5, 0.2236], ["Si", 0.6667, 0.8333, 0.2236], ["Si", 0.5, 1.0, 0.2236], ["Si", 0.6667, 0.3333, 0.2236], ["Si", 0.8333, 0.6667, 0.2236], ["Si", 0.8333, 0.1667, 0.2236], ["C", 0.1667, 0.6667, 0.2376], ["C", 0.3333, 0.0, 0.2376], ["C", 0.1667, 0.1667, 0.2376], ["C", 0.3333, 0.5, 0.2376], ["C", 0.5, 0.8333, 0.2376], ["C", 0.5, 0.3333, 0.2376], ["C", 0.6667, 0.6667, 0.2376], ["C", 0.8333, 0.0, 0.2376], ["C", 0.6667, 0.1667, 0.2376], ["C", 0.8333, 0.5, 0.2376], ["C", 0.0, 0.8333, 0.2376], ["C", 0.0, 0.3333, 0.2376], ["H", 0.1667, 0.6667, 0.2614], ["H", 0.3333, 0.0, 0.2614], ["H", 0.1667, 0.1667, 0.2614], ["H", 0.3333, 0.5, 0.2614], ["H", 0.5, 0.8333, 0.2614], ["H", 0.5, 0.3333, 0.2614], ["H", 0.6667, 0.6667, 0.2614], ["H", 0.8333, 0.0, 0.2614], ["H", 0.6667, 0.1667, 0.2614], ["H", 0.8333, 0.5, 0.2614], ["H", 0.0, 0.8333, 0.2614], ["H", 0.0, 0.3333, 0.2614], ["Y", 0.7271, 0.3815, 0.8008], ["Al", 0.1773, 0.8666, 0.9264], ["O", 0.8223, 0.976, 0.7576], ["O", 0.3389, 0.0332, 0.7017], ["N", 0.3502, 0.1832, 0.6471], ["O", 0.8297, 0.0555, 0.8533], ["Y", 0.323, 0.5287, 0.7526], ["O", 0.6964, 0.8403, 0.9626], ["O", 0.952, 0.5602, 0.8184], ["O", 0.2004, 0.5235, 0.9049], ["O", 0.5145, 0.9541, 0.8531], ["N", 0.3178, 0.8452, 0.9022], ["Al", 0.1324, 0.9717, 0.8339], ["Al", 0.5477, 0.5842, 0.9261], ["Y", 0.261, 0.2544, 0.9299], ["O", 0.7554, 0.6274, 0.8001], ["O", 0.4673, 0.4148, 0.906], ["O", 0.5465, 0.1678, 0.9136], ["Al", 0.2785, 0.1016, 0.7293], ["Al", 0.3634, 0.1608, 0.7852], ["O", 0.7949, 0.6304, 0.8642], ["Al", 0.7487, 0.0775, 0.7741], ["O", 0.6563, 0.3281, 0.6432], ["Al", 0.3804, 0.3001, 0.8441], ["O", 0.6773, 0.3759, 0.7519], ["O", 0.1074, 0.2966, 0.7487], ["Al", 0.8879, 0.5816, 0.9389], ["Al", 0.9433, 0.6895, 0.7956], ["Al", 0.989, 0.679, 0.662], ["N", 0.0082, 0.6996, 0.7588], ["Y", 0.6323, 0.6738, 0.6858], ["O", 0.5659, 0.4224, 0.8372], ["Al", 0.5558, 0.4201, 0.7351], ["O", 0.8134, 0.8835, 0.6974], ["O", 0.5097, 0.7231, 0.9149], ["O", 0.6482, 0.0979, 0.7461], ["O", 0.4754, 0.7457, 0.6964], ["O", 0.5135, 0.1751, 0.8037], ["O", 0.9866, 0.5167, 0.9626], ["Al", 0.922, 0.0091, 0.7248], ["O", 0.8507, 0.6805, 0.9667], ["N", 0.1629, 0.8412, 0.6478], ["O", 0.1408, 0.4955, 0.789], ["O", 0.2367, 0.0441, 0.9132], ["Al", 0.3837, 0.0517, 0.8952], ["O", 0.4502, 0.7629, 0.7596], ["O", 0.385, 0.2671, 0.7506], ["O", 0.3232, 0.6749, 0.961], ["O", 0.9292, 0.6443, 0.6976], ["O", 0.9941, 0.5259, 0.6454], ["Al", 0.1706, 0.3987, 0.8759], ["Al", 0.8469, 0.2282, 0.863], ["O", 0.2514, 0.9122, 0.8436], ["Al", 0.3224, 0.8159, 0.8607], ["O", 0.2715, 0.6496, 0.8408], ["O", 0.8497, 0.914, 0.9086], ["Al", 0.845, 0.8273, 0.9452], ["Al", 0.9551, 0.055, 0.8821], ["Y", 0.4454, 0.8966, 0.7259], ["O", 0.3132, 0.4219, 0.8511], ["O", 0.5483, 0.4175, 0.6965], ["Al", 0.0202, 0.6104, 0.7251], ["Al", 0.2921, 0.631, 0.6851], ["O", 0.8058, 0.1461, 0.6455], ["Al", 0.0558, 0.3265, 0.7124], ["O", 0.8351, 0.6746, 0.6442], ["Al", 0.0925, 0.5243, 0.8242], ["N", 0.5931, 0.7259, 0.8374], ["Al", 0.0055, 0.3638, 0.7666], ["Al", 0.0931, 0.8898, 0.7619], ["O", 0.6725, 0.344, 0.9651], ["Al", 0.5253, 0.1173, 0.8394], ["Al", 0.678, 0.6158, 0.836], ["O", 0.6931, 0.854, 0.6462], ["O", 0.2596, 0.1596, 0.8179], ["Y", 0.6636, 0.985, 0.9291], ["O", 0.3675, 0.1792, 0.9645], ["O", 0.9953, 0.0279, 0.6441], ["O", 0.5644, 0.5873, 0.7399], ["O", 0.0383, 0.8843, 0.801], ["O", 0.4294, 0.1771, 0.8642], ["O", 0.2273, 0.4554, 0.6994], ["O", 0.179, 0.8425, 0.9638], ["Al", 0.8541, 0.009, 0.6668], ["O", 0.4255, 0.5376, 0.7948], ["O", 0.5154, 0.5038, 0.6443], ["Al", 0.74, 0.2765, 0.7292], ["O", 0.9532, 0.1488, 0.6978], ["O", 0.8249, 0.1599, 0.9618], ["O", 0.8487, 0.4491, 0.9119], ["O", 0.66, 0.2051, 0.6955], ["O", 0.153, 0.3292, 0.9617], ["O", 0.4956, 0.5089, 0.9622], ["Al", 0.6566, 0.918, 0.8391], ["Al", 0.4023, 0.5904, 0.8299], ["N", 0.9442, 0.4016, 0.7299], ["O", 0.0056, 0.9343, 0.8635], ["Y", 0.6578, 0.3999, 0.887], ["O", 0.3107, 0.6442, 0.6462], ["O", 0.2111, 0.6946, 0.712], ["O", 0.0863, 0.0104, 0.7342], ["O", 0.9963, 0.7529, 0.9163], ["O", 0.9948, 0.9813, 0.9626], ["O", 0.2858, 0.0039, 0.7627], ["O", 0.6564, 0.9595, 0.8022], ["Al", 0.665, 0.1775, 0.6595], ["O", 0.849, 0.2591, 0.788], ["Al", 0.3317, 0.6877, 0.922], ["Al", 0.5282, 0.1851, 0.9513], ["Al", 0.8798, 0.7719, 0.8894], ["O", 0.7089, 0.2572, 0.848], ["O", 0.4956, 0.0233, 0.6463], ["Y", 0.6321, 0.7508, 0.7788], ["Y", 0.9792, 0.3412, 0.9306], ["Al", 0.3115, 0.0083, 0.663], ["O", 0.7356, 0.651, 0.9195], ["Al", 0.5069, 0.347, 0.6612], ["N", 0.0947, 0.229, 0.8954], ["O", 0.0223, 0.3819, 0.8522], ["O", 0.5182, 0.0207, 0.9635], ["O", 0.8099, 0.1727, 0.9006]]}, "structure_after_r2scan": {"lattice_angstrom": [[9.228, 5.328, 0.0], [-9.228, 5.328, 0.0], [0.0, 0.0, 45.037]], "sites_fractional": [["Si", 0.998, 0.5039, 0.6098], ["Si", 0.1623, 0.831, 0.6102], ["Si", 0.9965, 0.9989, 0.6089], ["Si", 0.1656, 0.3313, 0.6019], ["Si", 0.325, 0.6621, 0.611], ["Si", 0.3335, 0.166, 0.61], ["Si", 0.5019, 0.4997, 0.6083], ["Si", 0.6673, 0.8337, 0.6102], ["Si", 0.4933, 0.9967, 0.6087], ["Si", 0.6654, 0.3338, 0.6066], ["Si", 0.8304, 0.6671, 0.6088], ["Si", 0.8281, 0.1588, 0.6085], ["C", 0.1645, 0.6654, 0.5946], ["C", 0.3297, 0.9983, 0.5948], ["C", 0.166, 0.1649, 0.5947], ["C", 0.3331, 0.4995, 0.5953], ["C", 0.4965, 0.8301, 0.5968], ["C", 0.4983, 0.3328, 0.594], ["C", 0.6642, 0.6673, 0.5949], ["C", 0.8308, 0.9981, 0.5939], ["C", 0.6644, 0.1643, 0.5947], ["C", 0.8312, 0.4997, 0.5941], ["C", 0.9975, 0.8333, 0.5947], ["C", 0.9966, 0.3317, 0.5966], ["Si", 0.1664, 0.6672, 0.5532], ["Si", 0.3325, 0.9992, 0.5531], ["Si", 0.1669, 0.1657, 0.5521], ["Si", 0.3339, 0.5005, 0.5523], ["Si", 0.4989, 0.8327, 0.5537], ["Si", 0.4998, 0.3331, 0.5525], ["Si", 0.6668, 0.6671, 0.553], ["Si", 0.8321, 0.9988, 0.5526], ["Si", 0.6658, 0.1655, 0.5526], ["Si", 0.8333, 0.5008, 0.5527], ["Si", 0.9993, 0.833, 0.5531], ["Si", 0.999, 0.3331, 0.5524], ["C", 0.1667, 0.5, 0.5387], ["C", 0.3333, 0.8333, 0.5387], ["C", 0.1667, 1.0, 0.5387], ["C", 0.3333, 0.3333, 0.5387], ["C", 0.5, 0.6667, 0.5387], ["C", 0.5, 0.1667, 0.5387], ["C", 0.6667, 0.5, 0.5387], ["C", 0.8333, 0.8333, 0.5387], ["C", 0.6667, 1.0, 0.5387], ["C", 0.8333, 0.3333, 0.5387], ["C", 0.0, 0.6667, 0.5387], ["C", 0.0, 0.1667, 0.5387], ["Si", 0.1667, 0.5, 0.4967], ["Si", 0.3333, 0.8333, 0.4967], ["Si", 0.1667, 1.0, 0.4967], ["Si", 0.3333, 0.3333, 0.4967], ["Si", 0.5, 0.6667, 0.4967], ["Si", 0.5, 0.1667, 0.4967], ["Si", 0.6667, 0.5, 0.4967], ["Si", 0.8333, 0.8333, 0.4967], ["Si", 0.6667, 1.0, 0.4967], ["Si", 0.8333, 0.3333, 0.4967], ["Si", 0.0, 0.6667, 0.4967], ["Si", 0.0, 0.1667, 0.4967], ["C", 0.1667, 0.6667, 0.4827], ["C", 0.3333, 0.0, 0.4827], ["C", 0.1667, 0.1667, 0.4827], ["C", 0.3333, 0.5, 0.4827], ["C", 0.5, 0.8333, 0.4827], ["C", 0.5, 0.3333, 0.4827], ["C", 0.6667, 0.6667, 0.4827], ["C", 0.8333, 0.0, 0.4827], ["C", 0.6667, 0.1667, 0.4827], ["C", 0.8333, 0.5, 0.4827], ["C", 0.0, 0.8333, 0.4827], ["C", 0.0, 0.3333, 0.4827], ["Si", 0.1667, 0.6667, 0.4408], ["Si", 0.3333, 0.0, 0.4408], ["Si", 0.1667, 0.1667, 0.4408], ["Si", 0.3333, 0.5, 0.4408], ["Si", 0.5, 0.8333, 0.4408], ["Si", 0.5, 0.3333, 0.4408], ["Si", 0.6667, 0.6667, 0.4408], ["Si", 0.8333, 0.0, 0.4408], ["Si", 0.6667, 0.1667, 0.4408], ["Si", 0.8333, 0.5, 0.4408], ["Si", 0.0, 0.8333, 0.4408], ["Si", 0.0, 0.3333, 0.4408], ["C", 1.0, 0.5, 0.4269], ["C", 0.1667, 0.8333, 0.4269], ["C", 0.0, 0.0, 0.4269], ["C", 0.1667, 0.3333, 0.4269], ["C", 0.3333, 0.6667, 0.4269], ["C", 0.3333, 0.1667, 0.4269], ["C", 0.5, 0.5, 0.4269], ["C", 0.6667, 0.8333, 0.4269], ["C", 0.5, 1.0, 0.4269], ["C", 0.6667, 0.3333, 0.4269], ["C", 0.8333, 0.6667, 0.4269], ["C", 0.8333, 0.1667, 0.4269], ["Si", 1.0, 0.5, 0.3849], ["Si", 0.1667, 0.8333, 0.3849], ["Si", 0.0, 0.0, 0.3849], ["Si", 0.1667, 0.3333, 0.3849], ["Si", 0.3333, 0.6667, 0.3849], ["Si", 0.3333, 0.1667, 0.3849], ["Si", 0.5, 0.5, 0.3849], ["Si", 0.6667, 0.8333, 0.3849], ["Si", 0.5, 1.0, 0.3849], ["Si", 0.6667, 0.3333, 0.3849], ["Si", 0.8333, 0.6667, 0.3849], ["Si", 0.8333, 0.1667, 0.3849], ["C", 0.1667, 0.6667, 0.3709], ["C", 0.3333, 0.0, 0.3709], ["C", 0.1667, 0.1667, 0.3709], ["C", 0.3333, 0.5, 0.3709], ["C", 0.5, 0.8333, 0.3709], ["C", 0.5, 0.3333, 0.3709], ["C", 0.6667, 0.6667, 0.3709], ["C", 0.8333, 0.0, 0.3709], ["C", 0.6667, 0.1667, 0.3709], ["C", 0.8333, 0.5, 0.3709], ["C", 0.0, 0.8333, 0.3709], ["C", 0.0, 0.3333, 0.3709], ["H", 0.1667, 0.6667, 0.3471], ["H", 0.3333, 0.0, 0.3471], ["H", 0.1667, 0.1667, 0.3471], ["H", 0.3333, 0.5, 0.3471], ["H", 0.5, 0.8333, 0.3471], ["H", 0.5, 0.3333, 0.3471], ["H", 0.6667, 0.6667, 0.3471], ["H", 0.8333, 0.0, 0.3471], ["H", 0.6667, 0.1667, 0.3471], ["H", 0.8333, 0.5, 0.3471], ["H", 0.0, 0.8333, 0.3471], ["H", 0.0, 0.3333, 0.3471], ["Si", 0.999, 0.5029, 0.9989], ["Si", 0.1697, 0.8335, 0.9997], ["Si", 0.005, 0.0015, 0.0], ["Si", 0.1657, 0.333, 0.9982], ["Si", 0.3314, 0.6651, 0.9969], ["Si", 0.3399, 0.1678, 0.0018], ["Si", 0.5003, 0.5007, 0.9989], ["Si", 0.673, 0.8345, 0.0], ["Si", 0.5024, 0.9999, 0.0016], ["Si", 0.6696, 0.3376, 0.0014], ["Si", 0.8372, 0.6693, 0.0022], ["Si", 0.8314, 0.1644, 0.999], ["C", 0.1677, 0.666, 0.0131], ["C", 0.3354, 0.9991, 0.0147], ["C", 0.1707, 0.1685, 0.013], ["C", 0.3327, 0.5002, 0.0124], ["C", 0.5021, 0.8313, 0.0122], ["C", 0.5027, 0.3367, 0.0147], ["C", 0.668, 0.6669, 0.0138], ["C", 0.8371, 0.0018, 0.0139], ["C", 0.6684, 0.1683, 0.0144], ["C", 0.8352, 0.5024, 0.0145], ["C", 0.004, 0.8356, 0.0145], ["C", 0.9991, 0.334, 0.0123], ["Si", 0.1668, 0.666, 0.0552], ["Si", 0.3334, 0.9995, 0.0562], ["Si", 0.1673, 0.1671, 0.0556], ["Si", 0.3327, 0.5, 0.0549], ["Si", 0.5, 0.8323, 0.0553], ["Si", 0.5004, 0.3342, 0.0562], ["Si", 0.6664, 0.6665, 0.0558], ["Si", 0.834, 0.0004, 0.0557], ["Si", 0.6672, 0.167, 0.0561], ["Si", 0.8337, 0.5003, 0.0562], ["Si", 0.0009, 0.8339, 0.0561], ["Si", 0.9999, 0.3336, 0.055], ["C", 0.1667, 0.5, 0.0698], ["C", 0.3333, 0.8333, 0.0698], ["C", 0.1667, 1.0, 0.0698], ["C", 0.3333, 0.3333, 0.0698], ["C", 0.5, 0.6667, 0.0698], ["C", 0.5, 0.1667, 0.0698], ["C", 0.6667, 0.5, 0.0698], ["C", 0.8333, 0.8333, 0.0698], ["C", 0.6667, 1.0, 0.0698], ["C", 0.8333, 0.3333, 0.0698], ["C", 0.0, 0.6667, 0.0698], ["C", 0.0, 0.1667, 0.0698], ["Si", 0.1667, 0.5, 0.1118], ["Si", 0.3333, 0.8333, 0.1118], ["Si", 0.1667, 1.0, 0.1118], ["Si", 0.3333, 0.3333, 0.1118], ["Si", 0.5, 0.6667, 0.1118], ["Si", 0.5, 0.1667, 0.1118], ["Si", 0.6667, 0.5, 0.1118], ["Si", 0.8333, 0.8333, 0.1118], ["Si", 0.6667, 1.0, 0.1118], ["Si", 0.8333, 0.3333, 0.1118], ["Si", 0.0, 0.6667, 0.1118], ["Si", 0.0, 0.1667, 0.1118], ["C", 0.1667, 0.6667, 0.1258], ["C", 0.3333, 0.0, 0.1258], ["C", 0.1667, 0.1667, 0.1258], ["C", 0.3333, 0.5, 0.1258], ["C", 0.5, 0.8333, 0.1258], ["C", 0.5, 0.3333, 0.1258], ["C", 0.6667, 0.6667, 0.1258], ["C", 0.8333, 0.0, 0.1258], ["C", 0.6667, 0.1667, 0.1258], ["C", 0.8333, 0.5, 0.1258], ["C", 0.0, 0.8333, 0.1258], ["C", 0.0, 0.3333, 0.1258], ["Si", 0.1667, 0.6667, 0.1677], ["Si", 0.3333, 0.0, 0.1677], ["Si", 0.1667, 0.1667, 0.1677], ["Si", 0.3333, 0.5, 0.1677], ["Si", 0.5, 0.8333, 0.1677], ["Si", 0.5, 0.3333, 0.1677], ["Si", 0.6667, 0.6667, 0.1677], ["Si", 0.8333, 0.0, 0.1677], ["Si", 0.6667, 0.1667, 0.1677], ["Si", 0.8333, 0.5, 0.1677], ["Si", 0.0, 0.8333, 0.1677], ["Si", 0.0, 0.3333, 0.1677], ["C", 1.0, 0.5, 0.1816], ["C", 0.1667, 0.8333, 0.1816], ["C", 0.0, 0.0, 0.1816], ["C", 0.1667, 0.3333, 0.1816], ["C", 0.3333, 0.6667, 0.1816], ["C", 0.3333, 0.1667, 0.1816], ["C", 0.5, 0.5, 0.1816], ["C", 0.6667, 0.8333, 0.1816], ["C", 0.5, 1.0, 0.1816], ["C", 0.6667, 0.3333, 0.1816], ["C", 0.8333, 0.6667, 0.1816], ["C", 0.8333, 0.1667, 0.1816], ["Si", 1.0, 0.5, 0.2236], ["Si", 0.1667, 0.8333, 0.2236], ["Si", 0.0, 0.0, 0.2236], ["Si", 0.1667, 0.3333, 0.2236], ["Si", 0.3333, 0.6667, 0.2236], ["Si", 0.3333, 0.1667, 0.2236], ["Si", 0.5, 0.5, 0.2236], ["Si", 0.6667, 0.8333, 0.2236], ["Si", 0.5, 1.0, 0.2236], ["Si", 0.6667, 0.3333, 0.2236], ["Si", 0.8333, 0.6667, 0.2236], ["Si", 0.8333, 0.1667, 0.2236], ["C", 0.1667, 0.6667, 0.2376], ["C", 0.3333, 0.0, 0.2376], ["C", 0.1667, 0.1667, 0.2376], ["C", 0.3333, 0.5, 0.2376], ["C", 0.5, 0.8333, 0.2376], ["C", 0.5, 0.3333, 0.2376], ["C", 0.6667, 0.6667, 0.2376], ["C", 0.8333, 0.0, 0.2376], ["C", 0.6667, 0.1667, 0.2376], ["C", 0.8333, 0.5, 0.2376], ["C", 0.0, 0.8333, 0.2376], ["C", 0.0, 0.3333, 0.2376], ["H", 0.1667, 0.6667, 0.2614], ["H", 0.3333, 0.0, 0.2614], ["H", 0.1667, 0.1667, 0.2614], ["H", 0.3333, 0.5, 0.2614], ["H", 0.5, 0.8333, 0.2614], ["H", 0.5, 0.3333, 0.2614], ["H", 0.6667, 0.6667, 0.2614], ["H", 0.8333, 0.0, 0.2614], ["H", 0.6667, 0.1667, 0.2614], ["H", 0.8333, 0.5, 0.2614], ["H", 0.0, 0.8333, 0.2614], ["H", 0.0, 0.3333, 0.2614], ["Y", 0.7242, 0.3467, 0.8009], ["Al", 0.1738, 0.8302, 0.9264], ["O", 0.8183, 0.9443, 0.757], ["O", 0.3358, 0.0077, 0.7015], ["N", 0.3438, 0.1689, 0.6476], ["O", 0.8211, 0.0157, 0.8551], ["Y", 0.3209, 0.502, 0.7522], ["O", 0.6995, 0.8417, 0.963], ["O", 0.9473, 0.5244, 0.8181], ["O", 0.1999, 0.4891, 0.9053], ["O", 0.5101, 0.9181, 0.8532], ["N", 0.3208, 0.8155, 0.903], ["Al", 0.129, 0.9342, 0.8338], ["Al", 0.5424, 0.5429, 0.9257], ["Y", 0.235, 0.2116, 0.9309], ["O", 0.7509, 0.5916, 0.7997], ["O", 0.4507, 0.3664, 0.9082], ["O", 0.5412, 0.1377, 0.9143], ["Al", 0.2739, 0.0717, 0.7294], ["Al", 0.3617, 0.1259, 0.7851], ["O", 0.794, 0.5976, 0.8627], ["Al", 0.7438, 0.0441, 0.7737], ["O", 0.6524, 0.3184, 0.6437], ["Al", 0.3762, 0.2633, 0.844], ["O", 0.6731, 0.3457, 0.7522], ["O", 0.1082, 0.2725, 0.7471], ["Al", 0.8648, 0.5525, 0.938], ["Al", 0.9393, 0.6548, 0.7954], ["Al", 0.9876, 0.6672, 0.6622], ["N", 0.0066, 0.667, 0.7588], ["Y", 0.6336, 0.6516, 0.6855], ["O", 0.561, 0.387, 0.8371], ["Al", 0.5521, 0.3905, 0.7352], ["O", 0.8142, 0.8593, 0.6965], ["O", 0.5079, 0.6835, 0.9148], ["O", 0.6443, 0.0667, 0.7457], ["O", 0.4714, 0.7144, 0.6972], ["O", 0.5109, 0.1384, 0.8036], ["O", 0.9774, 0.5035, 0.9625], ["Al", 0.9196, 0.9818, 0.7244], ["O", 0.8477, 0.6803, 0.9651], ["N", 0.1591, 0.83, 0.6479], ["O", 0.1372, 0.4606, 0.7894], ["O", 0.2303, 0.0087, 0.9135], ["Al", 0.3784, 0.0205, 0.8953], ["O", 0.4472, 0.7351, 0.7602], ["O", 0.383, 0.2348, 0.751], ["O", 0.3246, 0.6664, 0.9609], ["O", 0.9294, 0.6252, 0.6977], ["O", 0.991, 0.5152, 0.6452], ["Al", 0.1661, 0.3627, 0.8761], ["Al", 0.8435, 0.1919, 0.8638], ["O", 0.2453, 0.8735, 0.8444], ["Al", 0.3196, 0.7803, 0.8611], ["O", 0.2661, 0.6124, 0.8415], ["O", 0.852, 0.8711, 0.909], ["Al", 0.8543, 0.8382, 0.9478], ["Al", 0.9504, 0.013, 0.8816], ["Y", 0.4379, 0.8654, 0.7265], ["O", 0.3079, 0.3837, 0.8511], ["O", 0.5436, 0.3952, 0.6966], ["Al", 0.0163, 0.5817, 0.7246], ["Al", 0.2894, 0.6049, 0.6844], ["O", 0.8043, 0.1392, 0.6455], ["Al", 0.052, 0.3016, 0.7111], ["O", 0.8328, 0.6653, 0.6448], ["Al", 0.087, 0.4881, 0.8244], ["N", 0.5866, 0.6889, 0.8374], ["Al", 0.0034, 0.3339, 0.766], ["Al", 0.0883, 0.8565, 0.7618], ["O", 0.6673, 0.3375, 0.9646], ["Al", 0.5244, 0.0822, 0.8394], ["Al", 0.6739, 0.5809, 0.8353], ["O", 0.6896, 0.8449, 0.6463], ["O", 0.2577, 0.1227, 0.818], ["Y", 0.6459, 0.9759, 0.9303], ["O", 0.3638, 0.1698, 0.9653], ["O", 0.9937, 0.0194, 0.6441], ["O", 0.5601, 0.5572, 0.7406], ["O", 0.0351, 0.8498, 0.801], ["O", 0.4271, 0.1418, 0.864], ["O", 0.2195, 0.4257, 0.6963], ["O", 0.1751, 0.8349, 0.9642], ["Al", 0.8499, 0.9904, 0.6668], ["O", 0.4202, 0.5043, 0.7943], ["O", 0.5112, 0.4916, 0.6447], ["Al", 0.7366, 0.248, 0.7295], ["O", 0.9445, 0.1222, 0.6981], ["O", 0.8172, 0.1511, 0.9625], ["O", 0.8417, 0.4151, 0.9123], ["O", 0.6555, 0.1869, 0.6957], ["O", 0.1511, 0.3184, 0.9619], ["O", 0.5001, 0.5003, 0.9631], ["Al", 0.651, 0.8809, 0.8394], ["Al", 0.396, 0.5529, 0.8297], ["N", 0.9406, 0.3741, 0.7296], ["O", 0.0029, 0.8968, 0.8632], ["Y", 0.6535, 0.3697, 0.8869], ["O", 0.3104, 0.637, 0.6461], ["O", 0.2086, 0.6642, 0.7124], ["O", 0.082, 0.98, 0.7345], ["O", 0.9964, 0.7118, 0.9152], ["O", 0.0039, 0.9918, 0.9633], ["O", 0.2817, 0.9704, 0.7621], ["O", 0.6583, 0.929, 0.8027], ["Al", 0.6626, 0.1672, 0.6595], ["O", 0.8462, 0.2266, 0.787], ["Al", 0.3337, 0.6554, 0.922], ["Al", 0.5215, 0.177, 0.9509], ["Al", 0.878, 0.7298, 0.8898], ["O", 0.7067, 0.2203, 0.8479], ["O", 0.4932, 0.0137, 0.6461], ["Y", 0.6278, 0.7175, 0.7789], ["Y", 0.9718, 0.3225, 0.9307], ["Al", 0.3101, 0.9944, 0.6627], ["O", 0.7232, 0.583, 0.917], ["Al", 0.4994, 0.3318, 0.661], ["N", 0.0816, 0.1903, 0.8949], ["O", 0.0176, 0.3467, 0.8526], ["O", 0.5127, 0.0155, 0.9648], ["O", 0.8012, 0.1427, 0.9016]]}, "definitions": "The barrier for holes is the channel's valence edge less the insulator's, and that for electrons is the insulator's conduction edge less the channel's. By our own rule, the glass's valence edge passes over one filled level for every 20 anions, which in oxides usually puts it 0.2 to 0.7 eV under the highest, and with nitrogen can put it further. Its conduction edge passes over up to as many empty levels that are spread over fewer than ten atoms.", "run_times": ["r²SCAN and HSE06 on the channel's crystal (8 atoms): 8 s on 16 vCPUs (Intel Xeon).", "melt, quench and vibrations of the glass with PET-MAD, 6 runs (119 atoms): 2,649 to 3,465 s each on 4 vCPUs (AMD EPYC).", "r²SCAN relaxation of the glass in the DFT code, 6 runs (119 atoms): 105 to 296 s each on 16 vCPUs (AMD EPYC, Intel Xeon).", "levels of the glass in the DFT code, once with HSE06 and twice with dielectric-dependent PBE0, 6 runs (119 atoms): 175 to 276 s each on 16 vCPUs (AMD EPYC, Intel Xeon).", "melt and quench of the insulator on the channel with PET-MAD, 10 runs (289 atoms): 666 to 1,833 s each on 16 vCPUs (AMD EPYC, Intel Xeon).", "r²SCAN relaxation of the stack in the DFT code, 10 runs (385 atoms): 175 to 347 s each on 16 vCPUs (Intel Xeon)."]}